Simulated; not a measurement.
{"formula": "Hf2NiSi2", "space_group": "P4/mbm", "property": "optical response and colour of a metal", "method": {"name": "r²SCAN", "program": "dft", "known_error": "In our tests on 21 metals, its reflectance near 633 nm missed the measured one by 4 percentage points in the median, but by 19 to 28 in copper, TiN and AuAl₂, and in an earlier test by 38 in VN."}, "notes": ["The spectrum is that of independent particles, without local fields or spin–orbit coupling. The free electrons' damping isn't calculated, but taken as 0.1 eV. The transitions between bands are smeared by 0.1 eV, and their lifetimes, which would smooth peaks and dips, are left out.", "A reflectance is a flat surface's at normal incidence, and the colour is that of its mirror reflection in daylight. They and ε are means over polarisations. The film is free-standing and has that mean ε, and the sunlight is AM1.5G. The sphere is far smaller than the wavelength, and a value for a range is a mean over photon energy.", "The lowest plasmon is taken as the first energy at which ε₁ rises through zero with an ε₂ under 2, or under 5 if that zero is sharp. The strongest peak of energy loss can lie far higher. Over 8 eV ε₁ often grazes zero, so the plasmon can be many eV wide, and another zero could have counted. Its energy hasn't been tested against measurement."], "caution": "The crystal's structure or ground state is in some doubt; see the notes after the results.", "structure": {"cell": {"a": 6.181, "c": 4.062}, "sites": [["Hf", "4g", 0.1722, 0.6722, 0], ["Ni", "2b", 0, 0, 0.5], ["Si", "4h", 0.3654, 0.8654, 0.5]], "relaxed_in": "r²SCAN", "starting_structure": "a calculated one from the Alexandria database"}, "values": {"unscreened_plasma_energy_of_free_electrons_eV": 2.82, "least_unscreened_plasma_energy_over_polarisations_eV": 2.76, "polarisation_of_plasmon_and_onset": "none, as they are those of the mean ε", "lowest_plasmon_eV": 19.18, "interband_onset_eV": null, "reflectance_percent": {"450 nm": 45, "550 nm": 49, "633 nm": 56, "650 nm": 57}, "permittivity_at_633_nm": {"ε1": 0.33, "ε2": 23}, "interband_ε2": {"0.5 eV": 21, "0.75 eV": 34, "1 eV": 25, "1.25 eV": 28, "1.5 eV": 29, "2 eV": 21, "3 eV": 15, "5 eV": 9.9}, "colour_CIELAB": {"L*": 76, "a*": 3, "b*": 4, "C*": 5}, "sunlight_absorbed_by_an_opaque_piece_percent": 47, "daylight_through_a_10_nm_film_percent": 24, "width_of_hyperbolic_range_eV": 0.0, "absorption_of_a_small_sphere_in_water_um2_per_um3": {"400 to 700 nm": 13, "700 to 1350 nm": 3.5}, "mean_interband_ε2_from_800_to_2500_nm": 27}, "ground_state": {"method": "r²SCAN", "program": "dft", "energy_above_hull_meV_per_atom": 115, "magnetic_order": "none"}, "notes_on_the_results": {"notes": ["The free electrons' plasma energy is 2.82 eV (2.8 across c and 2.9 along c). The mean ε₁ first rises through zero at 0.41 eV, but with an ε₂ of 30 that is too damped to count as a plasmon. The lowest zero that is sharp, or has little loss, is the plasmon at 19.18 eV.", "Up to 8 eV, the mean ε₂ of the transitions between bands has local peaks of 34 at 0.8 eV and 33 at 1.6 eV. It is already over 1 at 0.3 eV, the lowest energy that is looked at, so no onset is given. A clear window, in which it stays under 1 just above the plasmon, is looked for only where the plasmon lies under 5 eV.", "At 633 nm, by axis, ε is 1.7 + 25i across c and −2.4 + 20i along c.", "The absorption of a small sphere of it in water has no strong, clear peak between 0.5 and 5 eV, but rises to 47 μm² per μm³ by 5 eV. The sphere's plasmon needs ε₁ near −3.5 and a small ε₂.", "From 3.54 eV to 6.23 eV, ε₁ is negative for one polarisation and positive for another, and that is the widest of several such stretches. But to count as hyperbolic it has to be larger in size than ε₂ in both, and no such range is 0.05 eV wide. Within that stretch it comes nearest at 4.48 eV, where ε is −1.7 + 12i across c and 3.3 + 11i along c.", "The remaining notes are on the crystal's structure and ground state.", "The crystal lies 115 meV per atom above another structure of this formula, one from Alexandria in space group C2/m."]}, "run_times": {"this_property": ["r²SCAN single point with independent-particle optics (10 atoms, 384 k-points, 96-point k-mesh for the optics, 158 bands, k·p interpolation between the k-points): 1.8 min on 4 vCPUs (Intel Xeon)."]}}